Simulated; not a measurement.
{"formula": "C2H3CuN4S", "space_group": "P2_1/c", "property": "Seebeck coefficient against doping and temperature", "of": {"carriers": "holes"}, "method": {"name": "Boltzmann equation at a constant relaxation time, on HSE06's bands with spin–orbit coupling, as our own script fitted them to its levels and r²SCAN's", "program": "The DFT code and BoltzTraP2 26.3.1", "known_error": "In our only tests with gaps over 1 eV in r²SCAN, on three oxides and TiCoSb, whose gaps reach 2.2 eV, it fell short of all 14 measured coefficients, typically by a third. Our checks add no k-points between the lines that a note describes, so a value can occasionally be off by several times what they show, above all where many bands cross near an edge, as in a supercell."}, "notes": ["Each mass is that of one parabolic band with as many holes and the same conductivity or Seebeck coefficient.", "While one sign of carrier conducts, the coefficient depends on how the relaxation time changes with energy, and not on its length. The second set of values has scattering in proportion to the density of states, which in doped crystals missed measurements by more, nearly always falling short, and sometimes had the wrong sign.", "Doping only moves the Fermi level in the static crystal's bands, which is crude at 10²¹ per cm³. Phonon drag and polarons are left out, and whether the crystal can be so doped or so heated isn't calculated.", "The remaining notes are on the crystal's structure and ground state.", "r²SCAN+rVV10 puts Cu's and Ag's filled d levels too high, so such a compound's gap is typically 0.6 to 1.1 eV too narrow, and can close."], "caution": "Some of these results are doubtful; see the notes after them.", "structure": {"cell": {"a": 8.516, "b": 4.867, "c": 11.864, "beta": 113.51}, "sites": [["Cu", "4e", 0.0162, 0.0057, 0.3436], ["C", "4e", 0.2009, 0.498, 0.6498], ["C", "4e", 0.4381, 0.2397, 0.6164], ["N", "4e", 0.1067, 0.7169, 0.5932], ["N", "4e", 0.1546, 0.7161, 0.0005], ["N", "4e", 0.274, 0.6232, 0.4986], ["N", "4e", 0.3054, 0.0551, 0.091], ["H", "4e", 0.42, 0.1361, 0.5309], ["H", "4e", 0.4251, 0.0945, 0.6817], ["H", "4e", 0.4364, 0.662, 0.3468], ["S", "4e", 0.1938, 0.1953, 0.2693]], "relaxed_in": "r²SCAN+rVV10", "starting_structure": "a measured one from the Crystallography Open Database"}, "values": {"net_doping_per_cm3": [1e+18, 1e+19, 1e+20, 1e+21], "seebeck_coefficient_microvolt_per_K": {"300 K": [760, 562, 363, 161], "600 K": [800, 602, 403, 202], "900 K": [821, 623, 424, 223]}, "seebeck_coefficient_with_scattering_by_density_of_states_microvolt_per_K": {"300 K": [736, 538, 341, 154], "600 K": [799, 601, 403, 205], "900 K": [824, 625, 427, 227]}, "seebeck_coefficient_by_axis_microvolt_per_K": {"best conducting": {"300 K": [764, 566, 367, null], "600 K": [null, null, null, null], "900 K": [null, null, null, null]}, "second": {"300 K": [755, 557, 358, 161], "600 K": [805, 607, 408, 209], "900 K": [831, 632, 434, 234]}, "third": {"300 K": [null, null, null, null], "600 K": [null, null, null, null], "900 K": [null, null, null, null]}}, "conductivity_over_relaxation_time_1e18_per_ohm_m_s": {"300 K": [0.0048, 0.048, 0.47, 4.4], "600 K": [0.0033, 0.033, 0.33, 3.1], "900 K": [0.0025, 0.025, 0.25, 2.3]}, "conductivity_over_relaxation_time_by_axis_1e18_per_ohm_m_s": {"best conducting": {"300 K": [0.0093, 0.092, 0.92, null], "600 K": [null, null, null, null], "900 K": [null, null, null, null]}, "second": {"300 K": [0.0048, 0.048, 0.47, 4.3], "600 K": [0.0034, 0.034, 0.33, 3.1], "900 K": [0.0026, 0.026, 0.26, 2.5]}, "third": {"300 K": [null, null, null, null], "600 K": [null, null, null, null], "900 K": [null, null, null, null]}}, "fermi_level_below_the_valence_band_top_eV": {"300 K": [-0.17, -0.11, -0.05, 0.02], "600 K": [-0.39, -0.27, -0.15, -0.03], "900 K": [-0.63, -0.45, -0.27, -0.08]}, "conductivity_mass_in_electron_masses": {"300 K": [5.9, 5.9, 5.9, 6.4], "600 K": [8.4, 8.4, 8.5, 9.2], "900 K": [11, 11, 11, 12]}, "seebeck_mass_in_electron_masses": {"300 K": [7.9, 7.9, 7.8, 6.8], "600 K": [5.4, 5.4, 5.3, 4.9], "900 K": [4.2, 4.2, 4.2, 3.9]}, "highest_power_factor_over_relaxation_time_1e10_W_per_m_K2_s": {"300 K": 12, "600 K": 13, "900 K": 12}, "doping_at_that_power_factor_per_cm3": {"300 K": 7e+20, "600 K": 1e+21, "900 K": 1e+21}, "seebeck_coefficient_at_that_power_factor_microvolt_per_K": {"300 K": 189, "600 K": 202, "900 K": 223}, "gap_of_these_bands_eV": 3.51}, "ground_state": {"method": "r²SCAN+rVV10", "program": "dft", "energy_above_hull_meV_per_atom": 286, "magnetic_order": "none"}, "notes_on_the_results": {"notes": ["The holes are so heavy that they may hop rather than move in bands, which the calculation assumes.", "The bands are r²SCAN's, corrected by a fit to HSE06's own levels at 48 k-points. Near the edges the fit misses a point that is left out of it by about 11 meV, on average.", "The bands have a gap of 3.51 eV, against a gap of 2.24 eV in r²SCAN with spin–orbit coupling.", "Within 0.3 eV of their top, the valence bands have maxima at the zone-boundary point k = (0.5, 0.5, −0.5) (one valley), at the zone-boundary point k = (0.5, 0.5, −0.5) (one valley, 0.02 eV lower), at the zone-boundary point k = (0, 0.5, 0) (one valley, shared by 2 bands, 0.13 eV lower), at the zone-boundary point k = (0, 0, 0.5) (one valley, 0.24 eV lower) and further off at other points. Here k is in the reciprocal axes of the conventional cell. Valleys with a barrier of under 15 meV between them count as one. Where two bands cross, the interpolation can make the crossing look like a valley.", "The sums count the calculated bands' states within 1.2 eV of the band edges, with BoltzTraP2's limit on the Fermi function's argument (fd._FD_XMAX) set to 60. For the second set, our script finds the mean squared velocity at each energy in bins of 0.005 meV, on up to eight randomly shifted k-meshes.", "BoltzTraP2 interpolated the bands from 265 k-points that symmetry leaves distinct, and misses further points near the edges by about 1 meV. The crystal's lattice planes lie up to 10.9 Å apart, so each k-point near a band edge was put on a line of 12 across the zone, at right angles to those planes. As a check, the sums were repeated with lines of half as many, and with a Fourier series that is smoother from one line to the next, each time with other random shifts. That changes the given tables of Seebeck coefficients and conductivities by 5% or less, with a coefficient's size taken as at least 86 μV/K and at most 500. Any that it changes by over 5%, or doesn't give, is null, as is an axis's coefficient wherever its conductivity is. So is any mass or power factor that rests on one, or itself changes by over 10%, or whose best doping isn't settled.", "The values without an axis are for grains of all orientations side by side. In so low a symmetry the axes are the conductivity's principal ones, which are found anew at each doping and temperature. It can conduct under 5% as well along the third as it does at best, so the coefficient there is of little use.", "The highest power factor is sought among the dopings of 10¹⁷ to 10²¹ per cm³ that give the coefficient the carriers' own sign, and leave the Fermi level within 0.5 eV of the gap. At 600 and 900 K it is still rising at one of those limits.", "The remaining notes are on the crystal's structure and ground state.", "Its volume ends 6% smaller than in the measured structure from which it began. The calculation leaves out thermal and zero-point expansion."]}, "run_times": {"this_property": ["r²SCAN single point (44 atoms, 24 k-points): 13 s on 4 vCPUs (AMD EPYC).", "r²SCAN single point (44 atoms, 96 k-points): 25 s on 16 vCPUs (AMD EPYC).", "r²SCAN single point with band energies, 2 runs (44 atoms, 24 k-points): 14 s (bands at 41 k-points) and 19 s (bands at 57 k-points) on 16 vCPUs (AMD EPYC).", "r²SCAN+SOC single point with band energies, 4 runs (44 atoms, 24 k-points): from 19 s (bands at 6 k-points) to 2.0 min (bands at 57 k-points) on 16 vCPUs (Intel Xeon), summing to 4.6 min.", "Gaussian-process model of a hybrid's correction to the bands, 4 runs: 2 to 3 s each on 4 vCPUs (Intel Xeon), summing to 10 s.", "HSE06+SOC single point with band energies, 7 runs (44 atoms, 12 k-points, bands at 6 k-points, light settings): 2.4 to 3.4 min each on 32 vCPUs (Intel Xeon), summing to 20 min.", "r²SCAN+SOC single point with band energies, 3 runs (44 atoms, 24 k-points, bands at 63 k-points): 63 to 81 s each on 16 vCPUs (Intel Xeon), summing to 3.7 min.", "BoltzTraP2, band interpolation and Boltzmann transport, 3 runs (44 atoms, 19 bands): from 15 s (265 irreducible k-points) to 18 s (136 irreducible k-points) on 4 vCPUs (AMD EPYC), summing to 51 s.", "BoltzTraP2, band interpolation and search for valleys (44 atoms, 19 bands, 82 irreducible k-points): 3 s on 4 vCPUs (AMD EPYC).", "Together these used 13 vCPU-hours."]}}